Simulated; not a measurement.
{"formula": "BaMoO4", "space_group": "I4_1/a", "property": "point defect", "of": {"defect": "interstitial O"}, "method": {"name": "HSE06 supercell at one k-point, with the atoms held where r²SCAN left them after a search in PBEsol, and corrected for its size", "program": "VASP 6.6.1, with our DFT code for the band gap and the permittivities, and pydefect 0.10.1 for the correction", "known_error": "This sort of defect wasn't checked systematically, but donors' levels deeper than 0.1 eV were 0.3 eV from measured ones on average, and anion vacancies' 0.5 eV."}, "notes": ["Charges from +4 to −2 were calculated, in a supercell of 60 atoms whose images lie 10.9 Å apart. There, at one mean-value k-point, away from Γ, VASP relaxed 23 defect structures with PBEsol, and then, with r²SCAN, the best at each charge that the defect held. A relaxation stops, often at its first step in the second functional, once it is predicted to gain under 4 meV more in the first or 8 meV in the second, and that gain is counted. One that runs out of steps may have up to 50 meV left. The size correction (after Kumagai and Oba) uses a static permittivity of 8.0 to 10.2 by axis.", "Each charge's spin was chosen in PBEsol, at a k-point that splits degenerate levels, so a higher one may be the true one. Only its likeliest places were calculated, so a lower one may have been missed. Only the nearest neighbours are listed, so longer bonds may be left out.", "The remaining notes are on the crystal's structure and ground state.", "In a wide-gap oxide of Ti, V, Nb, Ta, Mo or W, the gap in r²SCAN is typically 0 to 15% below the measured edge of absorption, by our tests."], "caution": "Some of these results are doubtful; see the notes after them.", "values": {"host_band_gap_eV": 5.58, "stable_charges": [3, 2, 0, -2], "further_charges_may_be_stable": true, "transition_levels": [{"charges": "+3/+2", "above_valence_band_eV": 0.7, "below_conduction_band_eV": 4.88}, {"charges": "+2/0", "above_valence_band_eV": 0.98, "below_conduction_band_eV": 4.6}, {"charges": "0/-2", "above_valence_band_eV": 3.49, "below_conduction_band_eV": 2.09}]}, "structure": {"origin_choice": 2, "cell": {"a": 5.616, "c": 12.758}, "sites": [["Ba", "4a", 0, 0.25, 0.125], ["Mo", "4b", 0, 0.25, 0.625], ["O", "16f", 0.1208, 0.0177, 0.7025]], "relaxed_in": "r²SCAN", "starting_structure": "a measured one from the Crystallography Open Database"}, "ground_state": {"method": "r²SCAN", "program": "our DFT code", "energy_above_hull_meV_per_atom": 0, "magnetic_order": "none"}, "notes_on_the_results": {"notes": ["VASP then ran HSE06 on seven of the defect's structures and on the perfect cell, with the atoms held. Those are the states that were stable in r²SCAN or might become so, and the hybrid hasn't tested any other charge. The valence-band top is the perfect cell's highest level, moved by r²SCAN's step from its k-point to the true top, and the gap of 5.6 eV is HSE06's by our DFT code.", "As the Fermi level rises through the gap, the defect's charge goes from +3 to +2, then 0, then −2. (+3/+2) lies 0.70 eV above the valence-band top and 4.88 eV below the conduction-band bottom. (+2/0) lies 0.98 eV above the valence-band top and 4.60 eV below the conduction-band bottom. It takes more than one electron at once, but there the charge +1 lies 0.05 eV higher, so near that a negative U isn't shown. (0/−2) lies 3.49 eV above the valence-band top and 2.09 eV below the conduction-band bottom. It takes more than one electron at once, but there the charge −1 lies 0.03 eV higher, so near that a negative U isn't shown.", "Counting from the valence-band top, the study from r²SCAN's energies, in the same gap, has (+3/+2) at 0.62 eV; (+2/+1) at 0.73 eV; (+1/0) at 1.08 eV; (0/−1) at 3.21 eV; (−1/−2) at 3.32 eV.", "At a charge of −2, it has 2 Mo at 1.87 to 2.62 Å and 1 Ba at 2.72 Å, and 3 O atoms have moved 0.8 to 0.9 Å off their sites. At a charge of 0, it has 1 O at 1.52 Å. At a charge of +2, it has 2 O at 1.42 to 1.51 Å, and 2 Mo atoms have moved 0.7 to 0.8 Å off their sites. At a charge of +3, with one unpaired electron and 95% of the atoms' spin on three O, it has 2 O at 1.35 to 1.38 Å, and 2 Mo atoms have moved 1.0 Å off their sites.", "At a charge of +1, HSE06 leaves a force of 2.6 eV/Å, net of any in the perfect cell, on an atom of a localised state that misses being stable by 0.05 eV, so that state might gain up to some tenths of an eV by relaxing.", "In the study in r²SCAN, the last hole at a charge of +3 is bound hardly more deeply, if at all, than one that traps itself in the perfect crystal, which gains 0.67 eV with its self-interaction avoided. So it may belong or pass to the host, and that charge may not be stable. In such a compound of Mo, HSE06's gap may be too wide as well as too narrow, and the levels' depths err with it.", "The remaining notes are on the crystal's structure and ground state.", "Learned potentials relaxed some other structures of this formula and put them higher, and DFT didn't calculate them, so one may still be lower."]}, "run_times": {"this_property": ["Our DFT code, r²SCAN single point (12 atoms, 4×4×4 k-mesh): 4 s on 4 vCPUs (AMD EPYC).", "Our DFT code, HSE06 single point with band energies (12 atoms, 32 k-points, bands at 1 k-point): 16 s on 16 vCPUs (AMD EPYC).", "Our DFT code, r²SCAN single point with band energies (12 atoms, 5×5×5 k-mesh, bands at 4 k-points): 7 s on 4 vCPUs (Intel Xeon).", "Our DFT code, r²SCAN DFPT Γ-point phonons, permittivity and Born charges with their ground state (12 atoms, 4×4×4 k-mesh, 4×4×4 k-mesh for the density and further k-points of its own for the field's response): 12 s on 16 vCPUs (AMD EPYC).", "pydefect, finite-size charge corrections, 30 runs: 2 to 3 s each on 4 vCPUs, summing to 66 s.", "Its runs, timed or not, include those on the perfect crystal, and the semilocal search for the defect's structures."]}}